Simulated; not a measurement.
{"formula": "Ca3Ni2Zn2P4", "space_group": "P-3m1", "property": "plasma frequency and Fermi velocity", "method": {"name": "r²SCAN", "program": "The DFT code and BoltzTraP2 26.3.1", "known_error": "In our tests on 28 metals, its plasma frequencies missed the measured ones by 13% in the median and were mostly too high, most of all in the magnets Fe and FeSn, at 1.7 and 2.6 times the measured."}, "notes": ["BoltzTraP2 interpolated the bands from 294 irreducible k-points. The sums over the Fermi surface are at 300 K, without spin–orbit coupling. The plasma frequency is Drude's, unscreened. All electrons are taken to have one mean free path λ, which isn't calculated. Correlations that make electrons heavier are left out.", "These are the figures of the magnetic order that is given, and can change much with that order."], "caution": "The crystal's structure or ground state is in some doubt; see the notes after the results.", "values": {"plasma_frequency_eV": 3.34, "rms_fermi_velocity_1e5_m_per_s": 4.76, "resistivity_times_mean_free_path_1e-16_ohm_m2": 25.0, "lowest_plasma_frequency_eV": 0.24, "highest_plasma_frequency_eV": 4.09, "resistivity_times_mean_free_path_along_best_axis_1e-16_ohm_m2": 16.7, "resistivity_times_mean_free_path_along_worst_axis_1e-16_ohm_m2": null, "spin_polarisation_of_current_percent": -11}, "structure": {"cell": {"a": 3.902, "c": 15.189}, "sites": [["Ca", "1a", 0, 0, 0], ["Ca", "2c", 0, 0, 0.272], ["Ni", "2d", "1/3", "2/3", 0.1362], ["Zn", "2d", "1/3", "2/3", 0.5592], ["P", "2d", "1/3", "2/3", 0.3924], ["P", "2d", "1/3", "2/3", 0.8633]], "relaxed_in": "r²SCAN", "starting_structure": "a calculated one, made by putting other elements into a structure from the Materials Project or the Crystallography Open Database and relaxing it with the learned potential PET-OMat"}, "ground_state": {"method": "r²SCAN", "program": "dft", "energy_above_hull_meV_per_atom": 38, "magnetic_order": "ferromagnetic", "kind_of_order_is_decided_in_this_method": false}, "notes_on_the_results": {"notes": ["The plasma frequency is 4.09 eV in the ab plane and 0.24 along c, with a root mean square of 3.34.", "The resistivity times λ is 16.7 × 10⁻¹⁶ Ω m² in the ab plane and 2300 along c, with a harmonic mean of 25.0. A product of over 999 isn't given as a value, since it is only rough, and the k-mesh's noise can make it far too low.", "The mean plasma frequency is 2.23 eV for the majority spin and 2.49 eV for the minority spin, which add in squares. In these sums the two spins have 0.10 and 0.25 states per eV and atom, with root-mean-square velocities of 6.00 and 4.18 × 10⁵ m/s. With one relaxation time, the current's spin polarisation is 11%, in favour of the minority spin.", "The remaining notes are on the crystal's structure and ground state.", "The magnetic order is undecided, since the lowest states are too close to rank with confidence. DFT often gives a metal weak moments that the real one lacks, so this one's may not be real."]}, "run_times": {"this_property": ["r²SCAN single point with band energies, 5 runs (11 atoms, 676 k-points, spin-polarised): from 18 s (bands at 48 k-points) to 33 s (bands at 294 k-points) on 16 vCPUs (AMD EPYC), summing to 2.4 min.", "BoltzTraP2, band interpolation and Boltzmann transport, 3 runs (11 atoms, 12 bands): from 8 s (48 irreducible k-points) to 8 s (294 irreducible k-points) on 4 vCPUs (AMD EPYC), summing to 24 s.", "Together these used 39 vCPU-minutes."]}}